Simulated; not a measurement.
{"formula": "Au", "space_group": "P6_3/mmc", "property": "optical response and colour of a metal", "method": {"name": "r²SCAN", "program": "dft", "known_error": "In our tests on 21 metals, its reflectance near 633 nm missed the measured one by 4 percentage points in the median, but by 19 to 28 in copper, TiN and AuAl₂, and in an earlier test by 38 in VN."}, "notes": ["The spectrum is that of independent particles, without local fields or spin–orbit coupling. The free electrons' damping isn't calculated, but taken as 0.1 eV. The transitions between bands are smeared by 0.1 eV, and their lifetimes, which would smooth peaks and dips, are left out.", "A reflectance is a flat surface's at normal incidence, and the colour is that of its mirror reflection in daylight. They and ε are means over polarisations. The film is free-standing and has that mean ε, and the sunlight is AM1.5G. The sphere is far smaller than the wavelength, and a value for a range is a mean over photon energy.", "r²SCAN puts the filled d bands of Au too high, so any transitions from them begin too low, in a true metal by some tenths of an eV.", "The lowest plasmon is taken as the first energy at which ε₁ rises through zero with an ε₂ under 2, or under 5 if that zero is sharp."], "structure": {"cell": {"a": 2.894, "c": 9.681}, "sites": [["Au", "2a", 0, 0, 0], ["Au", "2c", "1/3", "2/3", 0.25]], "relaxed_in": "r²SCAN", "starting_structure": "a calculated one from the Open Quantum Materials Database"}, "values": {"unscreened_plasma_energy_of_free_electrons_eV": 8.98, "least_unscreened_plasma_energy_over_polarisations_eV": 8.86, "polarisation_of_plasmon_and_onset": "none, as they are those of the mean ε", "lowest_plasmon_eV": null, "interband_onset_eV": null, "reflectance_percent": {"450 nm": 51, "550 nm": 51, "633 nm": 85, "650 nm": 89}, "permittivity_at_633_nm": {"ε1": -9.8, "ε2": 2.9}, "interband_ε2": {"0.5 eV": 2.3, "0.75 eV": 2.4, "1 eV": 1.4, "1.25 eV": 6.4, "1.5 eV": 2.0, "2 eV": 2.2, "3 eV": 7.0, "5 eV": 4.4}, "plasmonic_quality_−ε1/ε2_at_633_nm": 3.4, "colour_CIELAB": {"L*": 81, "a*": 16, "b*": 7, "C*": 17}, "sunlight_absorbed_by_an_opaque_piece_percent": 21, "daylight_through_a_10_nm_film_percent": 51, "width_of_hyperbolic_range_eV": 0.0, "absorption_of_a_small_sphere_in_water_um2_per_um3": {"400 to 700 nm": 31, "700 to 1350 nm": 1.0}, "mean_interband_ε2_from_800_to_2500_nm": 3.0}, "measured": ["Measured on Au (Fm-3m): plasma energy 8.7 eV.", "Measured on Au (Fm-3m): plasma energy 9 eV (Drude, interband term separate).", "Measured on Au (Fm-3m): plasma energy 9.03 eV."], "ground_state": {"method": "r²SCAN", "program": "dft", "energy_above_hull_meV_per_atom": 0, "magnetic_order": "none"}, "notes_on_the_results": {"notes": ["The free electrons' plasma energy is 8.98 eV (9.0 across c and 8.9 along c). The mean ε₁ first rises through zero at 5.09 eV, but with an ε₂ of 4.3 that is too damped to count as a plasmon. With such a loss a zero counts only if its width is under a fifth of its energy, and this one's width is more than that energy. The mean ε has no plasmon up to 21 eV.", "Up to 8 eV, the mean ε₂ of the transitions between bands has local peaks of 6.5 at 1.3 eV and 8.5 at 2.5 eV. It is already over 1 at 0.3 eV, the lowest energy that is looked at, so no onset is given.", "Between 0.5 and 5 eV, a small sphere of it in water absorbs with its most prominent peak at 4.93 eV, where its cross-section for each volume is 76 μm² per μm³ and ε is −0.77 + 4.5i for the polarisation that absorbs most. The sphere's plasmon needs ε₁ near −3.5 and a small ε₂.", "From 4.91 eV to 5.41 eV, ε₁ is negative for one polarisation and positive for another. But to count as hyperbolic it has to be larger in size than ε₂ in both, and no such range is 0.05 eV wide. Within that stretch it comes nearest at 5.19 eV, where ε is 0.46 + 4.3i across c and −0.44 + 4.1i along c."]}, "run_times": {"this_property": ["r²SCAN single point with independent-particle optics (4 atoms, 1,125 k-points, 22 empty bands, k·p interpolation between the k-points): 3.6 min on 4 vCPUs (AMD EPYC)."]}}